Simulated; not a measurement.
{"formula": "PbCl2", "space_group": "Pnma", "property": "band gap under pressure", "method": {"name": "r²SCAN+rVV10, from cells of slightly less and more volume with the shape and atoms relaxed, at 0 K", "program": "dft", "known_error": "In our tests of r²SCAN on nine mostly stiff crystals without moments, the gap's dE/d ln V was on average 1.0 eV from the measured one and its dE/dP 7 meV per GPa, though a soft crystal's error per GPa can be many times that."}, "notes": ["The slopes leave out spin–orbit coupling, which can change them.", "The remaining notes are on the crystal's structure and ground state.", "Without spin–orbit coupling, the gap in r²SCAN+rVV10 of a halide of Tl or Pb is typically about 10% too narrow.", "With spin–orbit coupling a gap in r²SCAN+rVV10 is usually too narrow, so it needn't be nearer the real one than the gap without."], "caution": "Some of these results are doubtful; see the notes after them.", "structure": {"cell": {"a": 7.564, "b": 4.52, "c": 9.05}, "sites": [["Pb", "4c", 0.2382, 0.25, 0.0966], ["Cl", "4c", 0.0207, 0.25, 0.8382], ["Cl", "4c", 0.1422, 0.25, 0.4247]], "relaxed_in": "r²SCAN+rVV10", "starting_structure": "a measured one from the Crystallography Open Database"}, "values": {"gap_slope_with_pressure_meV_per_GPa": null, "gap_slope_with_log_volume_eV": null, "least_direct_gap_slope_with_log_volume_eV": 0.63, "hydrostatic_bulk_modulus_GPa": 33.2}, "measured": ["The measured bulk modulus is 34 GPa, by x-ray diffraction under pressure (Leger et al., Journal of Physics and Chemistry of Solids, 1996).", "A bulk modulus that is fitted to volumes under pressure depends on how fast the fit lets it rise with pressure, and can be off by several per cent. At room temperature it also tends to lie below its value at 0 K.", "Measured: bulk modulus 34 GPa.", "Measured: bulk modulus 28.94 GPa (orthorhombic, single crystal, 298 K, adiabatic, Hill average from single-crystal elastic constants, Brillouin scattering).", "Measured: bulk modulus 28.94 GPa (orthorhombic, 298 K, adiabatic, Hill average of single-crystal constants, Brillouin scattering elastic constants)."], "ground_state": {"method": "r²SCAN+rVV10", "program": "dft", "energy_above_hull_meV_per_atom": 0, "band_gap_eV": 4.25, "band_gap_with_spin_orbit_eV": 3.55, "magnetic_order": "none"}, "notes_on_the_results": {"notes": ["With 2% less and more volume (steps of 0.02 in ln V), and the shape and atoms relaxed, the pressure changes by +0.71 and −0.61 GPa, which is a bulk modulus of 33.2 GPa. Each 1% of volume changes a by 0.41%, b by 0.23% and c by 0.36%.", "The r²SCAN+rVV10 gap changes by −36 meV when squeezed and by +15 meV when stretched. Those make no single slope. The squeezed side alone gives a dE/d ln V of 1.79 eV and the stretched side 0.73, and neither counts as a result.", "The least direct gap changes by −12 meV when squeezed and by +13 meV when stretched, so its dE/d ln V is 0.63 eV and its dE/dP is −18.9 meV per GPa.", "A slope of under 1 eV in the volume is within the method's error, so even its sign is unsure."]}, "run_times": {"this_property": ["r²SCAN+rVV10 relaxation in a fixed cell, 8 runs (12 atoms, 120 k-points): from 8 s (1 step) to 20 s (4 steps) on 16 vCPUs (AMD EPYC), summing to 99 s.", "r²SCAN+rVV10 single point with band energies, 3 runs (12 atoms, 45 k-points, bands at 43 k-points): 7 to 8 s each on 16 vCPUs (AMD EPYC), summing to 22 s.", "Together these used 32 vCPU-minutes."]}}